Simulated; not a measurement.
{"formula": "VMnRu2", "space_group": "P4/mmm", "property": "orbital make-up of the electronic states", "method": {"name": "r²SCAN, with Löwdin's projections of the states", "program": "our DFT code", "known_error": "In our tests on 61 crystals, our DFT code and VASP agreed within 0.05 eV on a centre and 1 point on a share nine times in ten, but another choice of orbitals often changes a share by 10 to 60% of itself, and typically moves a centre by 0.1 eV, or by 0.3 for an early metal's d and 0.7 for a metal's p."}, "notes": ["Our DFT code projects the states on free atoms' orbitals, made orthogonal by Löwdin's method, and our own script averages over energy, so counts and shares are approximate.", "A shell's centre is the mean energy of the middle 80% of its filled states, over all its element's atoms, and its marks are the means around their 10% and 90% points. Its count includes its share of the bonds, so a formally empty shell has one too.", "Energies are from the Fermi level, and states are counted down to −12 eV, or −17 for V 3d. A shell may have gaps between its marks, so its centre is a mean and needn't be a level. Weight in a distant band can pull a mark far out, and the centre too.", "Densities of states are of both spins, and are converged to about 5%, except beside narrow peaks and in dips. Those at the Fermi level are averaged over about 0.1 eV, so beside a steep edge they take in its tail.", "The rest of the states lies in shells that aren't named, such as most elements' outer s, or in no orbital, as between the atoms. Most metals' empty p shells aren't projected on, so their neighbours' counts and shares take in part of that weight.", "The remaining notes are on the crystal's structure and ground state.", "A non-collinear magnetic order, of which none was calculated, may be lower.", "r²SCAN can give a metal moments that are too large, or that the real one lacks, and can choose the wrong order."], "caution": "The crystal's structure or ground state is in some doubt; see the notes after the results.", "structure": {"cell": {"a": 3.003, "c": 6.016}, "sites": [["V", "1a", 0, 0, 0], ["Mn", "1b", 0, 0, 0.5], ["Ru", "2h", 0.5, 0.5, 0.2376]], "relaxed_in": "r²SCAN", "starting_structure": "a calculated one from the Open Quantum Materials Database"}, "values": {"filled_shells": {"V 3d": {"electrons_per_atom": 3.7, "centre_eV": -2.78, "lower_mark_eV": -4.7, "upper_mark_eV": -0.7}, "Mn 3d": {"electrons_per_atom": 5.5, "centre_eV": -2.81, "lower_mark_eV": -4.7, "upper_mark_eV": -0.8}, "Ru 4d": {"electrons_per_atom": 7.4, "centre_eV": -2.9, "lower_mark_eV": -4.8, "upper_mark_eV": -0.9}}, "states_at_the_fermi_level_per_eV_per_atom": 0.6, "mean_states_per_eV_per_atom_in_ranges_from_the_fermi_level": {"−1.5 to 0 eV": 0.97, "−0.3 to 0 eV": 0.78, "0 to 0.3 eV": 0.46, "0 to 1.5 eV": 1.13}, "shares_at_the_fermi_level_percent": {"Ru 4d": 45, "V 3d": 24, "Mn 3d": 15, "the rest": 16}, "states_at_the_fermi_level_per_eV_per_atom_of_its_element": {"V 3d": 0.58, "Mn 3d": 0.35, "Ru 4d": 0.54}}, "ground_state": {"method": "r²SCAN", "program": "our DFT code", "energy_above_hull_meV_per_atom": 0, "magnetic_order": "antiferromagnetic"}, "notes_on_the_results": {"notes": ["Within 1.5 eV of the Fermi level the density of states, per eV and atom and averaged over about 0.1 eV, is highest (1.95) at +1.30 eV. Within 1.5 eV of the Fermi level it is lowest (0.40) at +0.25 eV.", "The remaining notes are on the crystal's structure and ground state.", "In its magnetic order, a distortion shifts atoms by up to 0.01 Å, which is averaged out in the structure that is given."]}, "run_times": {"this_property": ["Our DFT code, r²SCAN single point with density of states (16 atoms, 200 k-points, 1,600-point k-mesh for the density of states, spin-polarised): 97 s on 16 vCPUs (Intel Xeon)."]}}